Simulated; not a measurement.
{"material": "Zn(0001) on MgF₂(110) (rutile structure)", "family": "metal films on oxides and halides", "design": {"metal": "Zn(0001)", "substrate": "MgF2(110)"}, "interface": "Zn(0001) on MgF₂(110) (rutile structure)", "metal_structure": "hcp", "model": "A clean film on a clean face, at 0 K. It is strained to a common cell with at least six of its atoms to a layer, and never to a smaller one or a multiple of that, even where the two lattices match, so it usually meets the face at many different sites. The work of adhesion is the work to part them, or twice the metal's surface energy if that is less. The contact angle follows from it by the Young–Dupré equation.", "method": "r²SCAN+rVV10 with PAW at 450 eV, in the DFT code. The learned potential PET-MAD searched for the face's reconstruction and the film's placing, and DFT relaxed the lowest that it found, with the ceramic's lower half held and the film's outer layers rigid. There is no dipole correction. Each material's crystal and surface energy, and an insulator's band edges, were calculated once beforehand, and aren't among this design's timed runs.", "check_against_measurements": {"summary": "The work of adhesion was compared with published wetting, mostly read at second hand (Harding 1970, Ogino 1973, Li 1992, Gladkikh 2015, and others). Nearly all is of liquid drops, whose works were divided by 0.78, the median ratio of the liquids' measured tensions to the calculated surface energies. On 46 pairs, changes were 0.73 J/m² off, against 0.84 for predicting none, but changes of substrate alone were no better than predicting none, and Fe, Co and Ni on silica came out about 1 J/m² too low. So the least change is supported only for a change of metal. A single contact angle, fitted to all pairs, does better, at 0.60. Pairs that reacted in the laboratory were left out, though some are allowed here, such as Ti on MgO. The angle was not scored, and the height and the barrier are unchecked. Three pairs that were found later, on Y₂O₃ and BaTiO₃, were missed by 0.4 to 0.6 J/m², and leave those figures nearly as they are. Only 16 of the listed crystals were compared, so the rest are unchecked, as are films of Sb, Bi and compounds.", "properties": {"work of adhesion": {"bar": "missed, with an error in a change of 0.73 J/m² where at most 0.45 was allowed, and 73% of signs right where 80% were needed", "least_change_taken_as_resolved": "0.8 J/m²"}}, "failed": {"a work of adhesion's change between two substrates": "an error in a change of 0.68 J/m², against a bar of 0.45 and 0.60 for predicting no change"}}, "work_of_adhesion_J_per_m2": 0.38, "work_to_part_J_per_m2": 0.38, "work_to_part_before_sides_relax_J_per_m2": 0.41, "work_to_part_by_PET_MAD_J_per_m2": 0.24, "given_back_as_sides_relax_J_per_m2": {"film": 0.01, "ceramic": 0.02}, "contact_angle_degrees": 110, "metal_surface_energy_J_per_m2": 0.58, "ceramic_surface_energy_mean_of_both_faces_J_per_m2": 0.91, "first_layer_above_highest_ceramic_atom_angstrom": 2.54, "first_layer_to_nearest_ceramic_atom": {"Zn–F": {"least_angstrom": 2.43, "mean_angstrom": 3.24, "film_atoms": 10, "film_atoms_near_the_least": 2, "near_means_within_angstrom": 0.35}, "Zn–Mg": {"least_angstrom": 3.8, "mean_angstrom": 3.95, "film_atoms": 10, "film_atoms_near_the_least": 10, "near_means_within_angstrom": 0.35}}, "in_the_top_angstrom_of_a_cell_of_the_bare_face": "1 F", "area_angstrom2": 59.3, "film_principal_strains": [0.0405, -0.0387], "angle_as_laid_between_film_shortest_in_plane_bond_and_face_shortest_repeat_degrees": 15.0, "k_mesh": [4, 3, 1], "electron_barrier_with_HSE06_edges_eV": 2.4, "ceramic_HSE06_gap_on_its_mesh_eV": 9.54, "barrier_range_over_the_middle_atoms_eV": 1.18, "barrier_definition": "The bulk's HSE06 conduction edge, lined up on the electrostatic potential at the slab's middle atoms, less the slab's r²SCAN+rVV10 Fermi level. The range is the span of those atoms' line-ups. That span is between single sites of a thin, relaxed slab, and isn't the mean's error. In 173 test designs the innermost atoms alone moved the mean by at most about 0.25 eV.", "bulk_HSE06_and_r2SCAN_edges_seconds_on_16_CPUs": 7, "structure_relaxed_by_PET_MAD": {"cell_angstrom": [[-6.511, 3.038, 0.0], [-6.511, -6.076, 0.0], [0.0, 0.0, 29.948]], "elements": ["F", "F", "F", "Mg", "Mg", "Mg", "Mg", "Mg", "Mg", "F", "F", "F", "F", "F", "F", "F", "F", "F", "F", "F", "F", "Mg", "Mg", "Mg", "Mg", "Mg", "Mg", "F", "F", "F", "F", "F", "F", "F", "F", "F", "F", "F", "F", "Mg", "Mg", "Mg", "Mg", "Mg", "Mg", "F", "F", "F", "F", "F", "F", "F", "F", "F", "Zn", "Zn", "Zn", "Zn", "Zn", "Zn", "Zn", "Zn", "Zn", "Zn", "Zn", "Zn", "Zn", "Zn", "Zn", "Zn", "Zn", "Zn", "Zn", "Zn", "Zn", "Zn", "Zn", "Zn", "Zn", "Zn", "Zn", "Zn", "Zn", "Zn", "Zn", "Zn", "Zn", "Zn", "Zn", "Zn", "Zn", "Zn", "Zn", "Zn"], "positions_angstrom": [[-9.766, -3.042, 5.5], [-3.255, -0.004, 5.5], [-9.766, -0.004, 5.5], [-9.764, -1.523, 6.635], [-3.253, 1.515, 6.635], [-3.253, -1.523, 6.635], [-6.509, -3.041, 6.85], [-6.509, 3.035, 6.85], [-6.509, -0.003, 6.85], [-5.281, -4.56, 6.673], [-5.281, 1.516, 6.673], [-5.281, -1.522, 6.673], [-7.736, -1.522, 6.669], [-7.736, -4.56, 6.669], [-7.736, 1.516, 6.669], [-9.764, -3.04, 8.052], [-3.253, -0.002, 8.052], [-9.764, -0.002, 8.052], [-6.511, -3.039, 8.766], [-6.511, 3.038, 8.766], [-6.511, -0.0, 8.766], [-6.511, -1.519, 10.04], [-6.511, -4.557, 10.04], [-6.511, 1.519, 10.04], [-9.767, -3.038, 10.04], [-3.256, -0.0, 10.04], [-3.256, -3.038, 10.04], [-8.483, -1.519, 10.04], [-8.483, -4.557, 10.04], [-1.971, -1.519, 10.04], [-11.052, -1.519, 10.04], [-4.54, 1.519, 10.04], [-4.54, -1.519, 10.04], [-6.516, -3.039, 11.349], [-6.519, 3.039, 11.347], [-6.515, -0.004, 11.35], [-9.764, -3.052, 12.055], [-3.26, -0.006, 12.053], [-9.777, 0.007, 12.057], [-9.777, -1.523, 13.358], [-3.269, 1.502, 13.408], [-3.261, -1.512, 13.416], [-6.52, -3.043, 13.261], [-6.525, 3.034, 13.26], [-6.517, -0.006, 13.263], [-5.277, -4.559, 13.433], [-5.282, 1.517, 13.44], [-5.283, -1.53, 13.48], [-7.764, -1.528, 13.446], [-7.758, -4.553, 13.476], [-7.757, 1.511, 13.451], [-9.827, -3.024, 14.594], [-3.266, -0.003, 14.602], [-9.746, -0.03, 14.599], [-6.909, 0.24, 17.295], [-9.522, -0.337, 16.831], [-10.135, -2.817, 16.81], [-11.46, 1.455, 17.364], [-12.092, -0.976, 17.28], [-12.735, -3.401, 17.288], [-14.106, 0.862, 17.29], [-14.712, -1.579, 17.35], [-8.844, 2.05, 17.318], [-17.31, -2.176, 17.316], [-7.279, 1.638, 19.689], [-9.885, 1.022, 19.729], [-10.516, -1.401, 19.66], [-11.849, 2.856, 19.72], [-12.487, 0.413, 19.709], [-13.12, -2.013, 19.69], [-7.951, -0.784, 19.685], [-15.109, -0.167, 19.706], [-15.752, -2.606, 19.708], [-11.18, -3.817, 19.723], [-6.893, 0.234, 22.078], [-9.498, -0.374, 22.078], [-10.149, -2.804, 22.078], [-11.451, 1.449, 22.078], [-12.102, -0.981, 22.078], [-12.753, -3.412, 22.078], [-14.056, 0.842, 22.078], [-14.707, -1.589, 22.078], [-8.847, 2.057, 22.078], [-17.311, -2.196, 22.078], [-7.327, 1.652, 24.448], [-9.932, 1.044, 24.448], [-10.583, -1.386, 24.448], [-11.885, 2.867, 24.448], [-12.536, 0.437, 24.448], [-13.188, -1.994, 24.448], [-7.978, -0.779, 24.448], [-15.141, -0.171, 24.448], [-15.792, -2.602, 24.448], [-11.234, -3.817, 24.448]]}, "structure_relaxed_by_DFT": {"cell_angstrom": [[-6.511, 3.038, 0.0], [-6.511, -6.076, 0.0], [0.0, 0.0, 29.948]], "elements": ["F", "F", "F", "Mg", "Mg", "Mg", "Mg", "Mg", "Mg", "F", "F", "F", "F", "F", "F", "F", "F", "F", "F", "F", "F", "Mg", "Mg", "Mg", "Mg", "Mg", "Mg", "F", "F", "F", "F", "F", "F", "F", "F", "F", "F", "F", "F", "Mg", "Mg", "Mg", "Mg", "Mg", "Mg", "F", "F", "F", "F", "F", "F", "F", "F", "F", "Zn", "Zn", "Zn", "Zn", "Zn", "Zn", "Zn", "Zn", "Zn", "Zn", "Zn", "Zn", "Zn", "Zn", "Zn", "Zn", "Zn", "Zn", "Zn", "Zn", "Zn", "Zn", "Zn", "Zn", "Zn", "Zn", "Zn", "Zn", "Zn", "Zn", "Zn", "Zn", "Zn", "Zn", "Zn", "Zn", "Zn", "Zn", "Zn", "Zn"], "positions_angstrom": [[-9.766, -3.042, 5.5], [-3.255, -0.004, 5.5], [-9.766, -0.004, 5.5], [-9.764, -1.523, 6.635], [-3.253, 1.515, 6.635], [-3.253, -1.523, 6.635], [-6.509, -3.041, 6.85], [-6.509, 3.035, 6.85], [-6.509, -0.003, 6.85], [-5.281, -4.56, 6.673], [-5.281, 1.516, 6.673], [-5.281, -1.522, 6.673], [-7.736, -1.522, 6.669], [-7.736, -4.56, 6.669], [-7.736, 1.516, 6.669], [-9.764, -3.04, 8.052], [-3.253, -0.002, 8.052], [-9.764, -0.002, 8.052], [-6.511, -3.039, 8.766], [-6.511, 3.038, 8.766], [-6.511, -0.0, 8.766], [-6.511, -1.519, 10.04], [-6.511, -4.557, 10.04], [-6.511, 1.519, 10.04], [-9.767, -3.038, 10.04], [-3.256, 0.0, 10.04], [-3.256, -3.038, 10.04], [-8.483, -1.519, 10.04], [-8.483, -4.557, 10.04], [-1.971, -1.519, 10.04], [-11.052, -1.519, 10.04], [-4.54, 1.519, 10.04], [-4.54, -1.519, 10.04], [-6.511, -3.037, 11.324], [-6.513, 3.04, 11.329], [-6.511, -0.001, 11.329], [-9.765, -3.043, 12.011], [-3.256, -0.002, 12.008], [-9.773, 0.004, 12.011], [-9.77, -1.521, 13.356], [-3.262, 1.516, 13.382], [-3.255, -1.517, 13.387], [-6.513, -3.037, 13.273], [-6.519, 3.042, 13.281], [-6.509, -0.0, 13.281], [-5.273, -4.553, 13.381], [-5.275, 1.524, 13.384], [-5.27, -1.524, 13.395], [-7.755, -1.522, 13.379], [-7.758, -4.55, 13.389], [-7.754, 1.517, 13.39], [-9.802, -3.026, 14.543], [-3.264, 0.002, 14.54], [-9.743, -0.017, 14.542], [-6.874, 0.246, 17.091], [-9.485, -0.347, 16.955], [-10.115, -2.803, 16.943], [-11.436, 1.458, 17.146], [-12.067, -0.976, 17.097], [-12.718, -3.405, 17.085], [-14.041, 0.857, 17.107], [-14.671, -1.579, 17.154], [-8.819, 2.073, 17.144], [-17.284, -2.195, 17.116], [-7.306, 1.666, 19.471], [-9.913, 1.048, 19.473], [-10.562, -1.375, 19.478], [-11.873, 2.885, 19.48], [-12.525, 0.451, 19.473], [-13.164, -1.98, 19.467], [-7.973, -0.76, 19.462], [-15.134, -0.149, 19.471], [-15.775, -2.587, 19.485], [-11.211, -3.797, 19.461], [-6.881, 0.241, 21.788], [-9.485, -0.367, 21.788], [-10.136, -2.797, 21.788], [-11.439, 1.456, 21.788], [-12.09, -0.974, 21.788], [-12.741, -3.405, 21.788], [-14.043, 0.848, 21.788], [-14.694, -1.582, 21.788], [-8.834, 2.064, 21.788], [-17.299, -2.19, 21.788], [-7.315, 1.659, 24.159], [-9.919, 1.051, 24.159], [-10.57, -1.38, 24.159], [-11.873, 2.874, 24.159], [-12.524, 0.443, 24.159], [-13.175, -1.987, 24.159], [-7.966, -0.772, 24.159], [-15.128, -0.164, 24.159], [-15.78, -2.595, 24.159], [-11.222, -3.81, 24.159]]}, "run_times": ["search of a film's placings with PET-MAD (94 atoms): 65 s on 16 vCPUs (Intel Xeon).", "r²SCAN+rVV10 relaxation of a slab, 5 runs (40 to 94 atoms): 30 to 195 s each on 16 vCPUs (AMD EPYC).", "r²SCAN+rVV10 levels of a slab (94 atoms): 46 s on 16 vCPUs (AMD EPYC)."]}